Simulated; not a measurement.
{"formula": "TiCr2Mn3", "space_group": "P4/mmm", "property": "magnetocrystalline anisotropy and orbital moments", "method": {"name": "r²SCAN with spin–orbit coupling, in the projected form, by second variation, summed by tetrahedra", "program": "dft", "known_error": "On 20 ferromagnetic metals in our tests, given their measured structures and orders, it had the measured easy direction for 16 and the anisotropy constant within a factor of two for 10, but another order can reverse its sign. r²SCAN has no unique form for spins that can tilt. On 60 random magnets with small cells, in the DFT code but with smearing, older PAW data and coarser k-meshes, the spin–orbit part in its multicollinear form, which we trust less, differed from the projected form's by a median of 21%, and had the other sign for 6. In the projected form, second variation came within 10% of self-consistent runs for 56 of the 58 of those that had both."}, "notes": ["The anisotropy is for 0 K, and includes the dipolar energy. We haven't tested the orbital moments against measurements.", "The remaining notes are on the crystal's structure and ground state.", "r²SCAN can give a metal moments that are too large, or that the real one lacks, and can choose the wrong order.", "r²SCAN's large moments on Cr or Mn made several metals' volumes over 5% too large in our tests."], "caution": "Some of these results are doubtful; see the notes after them.", "structure": {"cell": {"a": 3.016, "c": 9.37}, "sites": [["Ti", "1a", 0, 0, 0], ["Cr", "2g", 0, 0, 0.3371], ["Mn", "1d", 0.5, 0.5, 0.5], ["Mn", "2h", 0.5, 0.5, 0.175]], "relaxed_in": "r²SCAN", "starting_structure": "a calculated one from the Alexandria database"}, "values": {"anisotropy_constant_MJ_per_m3": -0.13, "anisotropy_energy_meV_per_magnetic_atom": -0.014, "easy_plane_at_right_angles_to": "c", "direction_is_clear_of_the_k_point_error": true, "field_that_turns_it_out_of_the_plane_T": 1.0, "spin_magnetisation_T": 0.33, "orbital_moments_μB": {"spins along c": {"Ti": -0.014, "Cr": -0.015, "Mn1": 0.008, "Mn2": 0.007}, "spins along a": {"Ti": -0.013, "Cr": -0.015, "Mn1": 0.008, "Mn2": 0.009}}}, "ground_state": {"method": "r²SCAN", "program": "dft", "energy_above_hull_meV_per_atom": null, "magnetic_order": "ferrimagnetic"}, "notes_on_the_results": {"notes": ["In the calculated order, spins are opposed in all of the Cr–Mn2 pairs at 2.62 Å and in all of the Cr–Mn1 pairs at 2.62 Å. An element's sites are numbered as they come in the structure. The real crystal's pattern can be another.", "Spin–orbit coupling is added to the collinear state by second variation. In r²SCAN the spin moments within atomic spheres are Ti −1.10, Cr −2.90, Mn1 3.63, Mn2 3.24 μB. The magnetic atoms are taken to be those of Cr, Mn1 and Mn2.", "The spins lie in the plane at right angles to c. Along c they cost 0.0142 meV per magnetic atom more, so K = −0.134 MJ/m³, to within about 0.014 from the k-points and how they are summed.", "In meV per magnetic atom, the energy along a less that along c is made of −0.0018 from spin–orbit coupling in second variation with smearing, −0.0003 from removing the smearing and −0.0121 from the dipolar fields between the atoms (without a sample's shape). Half the change in each element's spin–orbit energy is Ti +0.0039, Cr −0.0043, Mn −0.0014. That splits what two elements cause together equally between them, and would add up to the first part if second order were exact.", "Orbital moments are means over a site's atoms, projected on orthogonalised (Löwdin) atomic orbitals, in second variation, and positive where parallel to the atom's spin.", "As a magnet it has no easy axis, and so no magnetic hardness.", "The elements' parts nearly cancel, so second variation may be far off a self-consistent result.", "The dipolar part is summed over the spin density of the run without spin–orbit coupling. It leaves out each atom's field on itself, taking an atom to be all the points that lie nearest to it. With touching spheres as the atoms, it would be −0.0119 meV per magnetic atom, in place of −0.0121.", "In its projected form, r²SCAN sees the spin density only along the direction that is being tested, so a tilt of the spins away from that direction has no exchange field.", "The finest k-mesh has 3,456 points. The directions' energies are summed on it by tetrahedra, which have no smearing but converge more slowly with the k-mesh. The density, the spin and orbital moments and the elements' shares have a Gaussian smearing of 0.1 eV. The PAW data and the cutoff, of 528 eV, are the defaults of the DFT code.", "The remaining notes are on the crystal's structure and ground state.", "The energy above the hull isn't given."]}, "run_times": {"this_property": ["r²SCAN single point (6 atoms, 432 k-points, spin-polarised): 14 s on 4 vCPUs (Intel Xeon).", "NumPy and SciPy, dipolar sum over the spin density: 3 s on 4 vCPUs (Intel Xeon).", "r²SCAN single point with force-theorem magnetic anisotropy, continued from the converged state (6 atoms, 432 k-points, 3,456-point k-mesh for the non-self-consistent bands, spin-polarised): 1.9 min on 4 vCPUs (Intel Xeon).", "Together these used 8.7 vCPU-minutes."]}}